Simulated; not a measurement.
{"title": "Selective deposition: Ru(dmbd)(CO)₃ [tricarbonyl(2,3-dimethylbutadiene)ruthenium] on a layer of the inhibitor Si(nPr)(OMe)₃ [trimethoxy(propyl)silane] on amorphous SiO₂ with 4.1 OH per nm²", "layer": {"each_molecule_binds_by": "Si(nPr)(OMe)₃ + H* → SiC₅H₁₃O₂* + CH₄O", "molecules_in_the_full_cell": 4, "molecules_per_nm2": 2.8, "note": "The layer is taken as given here, whether or not it would form and last at a process's temperature."}, "notation": "A star marks what is bound to the surface, and an inhibitor's group is written as its formula in square brackets.", "series": [{"series": "Selective deposition: Ru(dmbd)(CO)₃ [tricarbonyl(2,3-dimethylbutadiene)ruthenium] on a layer of Si(nPr)(OMe)₃ [trimethoxy(propyl)silane] on each surface", "what_changes": "the surface"}, {"series": "Selective deposition: each precursor on a layer of Si(nPr)(OMe)₃ [trimethoxy(propyl)silane] on amorphous SiO₂ with 4.1 OH per nm²", "what_changes": "the precursor"}, {"series": "Selective deposition: Ru(dmbd)(CO)₃ [tricarbonyl(2,3-dimethylbutadiene)ruthenium] on a layer of each inhibitor on amorphous SiO₂ with 4.1 OH per nm²", "what_changes": "the inhibitor"}], "method": {"slab": "The slab was cut from a glass that the learned potential PET-MAD-S 1.6 quenched from the melt, and that r²SCAN+rVV10 relaxed to zero stress. Its lower part is held, and the cut bonds there are capped with H or OH. That potential chose which silanols to condense, and annealed the top, and r²SCAN+rVV10 then chose among several forms. Learned potentials proposed the layer's packing. For this record DFT relaxed all but the 34 held atoms of the slab's 181 (Si₃₃C₂₀H₆₀O₆₈), in a periodic cell of 12.05 by 12.04 Å at 91° (1.45 nm²) that is 32.5 Å high. Those atoms and that height are the full layer's.", "dft": "Plane-wave PAW DFT, with a cutoff of 540 eV (around which the plane waves fade out), the Γ point alone, Gaussian smearing of 0.01 eV and a dipole correction. Each gas is one molecule in a box, at the same cutoff. Structures were converged on r²SCAN+rVV10's own forces, to 0.05 eV/Å, or at worst 0.1, unless a doubt says otherwise, by our optimiser, in which a learned potential only chooses the next point. Each energy is then a single point with a search for lower electronic states, magnetic ones included. The values in HSE06-D3(BJ), optB88-vdW, rev-vdW-DF2 and ωB97M-V are such single points on r²SCAN+rVV10's structures, and not those methods' own minima or saddles.", "search": "The structures were proposed by the potential PET-MAD (PET-MAD-S 1.6, learned from r²SCAN without spin), with D3(BJ) added. For binding, the whole precursor was dropped on the layer from up to 28 starts, and the lowest were briefly annealed with the layer. A reaction's own start counts as bound too, unless the potential's way in to it has a hump that would hinder it. A lower start behind such a hump is noted, or listed as a reaction if it binds by over 1.8 eV. Each search's energies count from the lowest, in DFT, of a few forms of the layer alone, among them any lower one that it had itself made. These reactions were searched, unless a note says otherwise: up to three sorts with the face itself, at the roomiest places that the layer leaves, and the likeliest of a few sorts of attack on the inhibitor. For each, the precursor was lowered into the layer from up to 28 starts, held with its bonds half made, and annealed. The lowest structures were climbed to saddles, or scanned along those bonds. Where the top was low, the precursor was also drawn back out by stages, to look for a higher point on its way in. DFT then converged the best path's top and its products, but didn't follow the path between them. A saddle has a negative curvature in DFT along the reacting bonds, and may have soft unstable motions besides. Where none was reached, the top is a structure that springs held, without the springs' energy, which can lie above or below the true saddle. Where the way in has a top too, the values are for the one whose free energy at 500 K is estimated to be higher, and each rate takes whichever is higher by its own method and temperature. A second learned potential also annealed some of the best structures, and its structure is used where DFT found that clearly lower. A lower pose or path, or another reaction altogether, may exist.", "states": "All of these are r²SCAN+rVV10's, unless a key names another method. An atom's number is its place in the cell, and a bonded neighbour is any atom within about 1.3 times the sum of the covalent radii, which at a saddle can be a mere contact. Energies count from the surface before the step, with any arriving gas far away. A slab's gap and edges are those of the whole thin slab at its k-points, surface states and underside included, so they aren't the material's own. The dipole is the whole cell's, and is positive where its positive end is on top. The room above a site is the mean distance to the inhibitors' nearest heavy atom from points 1.5, 3 and 4.5 Å above it, each counted up to 6 Å. Positions are those of the precursor and the atoms that hold it, with the vacuum along +z.", "rates": "Rates are by transition-state theory, from each named method's energies on r²SCAN+rVV10's structures, with a value for each temperature. The spread is the range of the methods' logarithms. rev-vdW-DF2 and optB88-vdW are close kin, so their agreement shows little. Gases are ideal, with their translation, rigid rotation, symmetry number and spin. Estimated vibrations come from a rule of ours, which turns a gas's rigid motions into soft vibrations and is fitted to calculated ones, so their prefactors are only typical ones. On 919 calculated states, most of them outside that fit, it misses the free energy's thermal part by 12% on average (about 13-fold in a rate at 280 °C), and by far more with bulky ligands, so it's shifted to match a like calculated state where there is one. For a bulky precursor that is bonded or reacting on an insulator's layer, that shift instead comes from fits of ours to how tightly its structure is held, made on about 4,000 calculated states. With each face left out in turn, they miss those states' thermal part by 5% on average (about threefold in a rate at 250 °C). They're less sure in the most crowded states, and at a top that is no saddle. Every site is taken to cover 0.2 nm², to match the calculated one, to ignore its neighbours and to trap each molecule that strikes it while it's empty. Desorption follows from that by detailed balance. “At once” marks a constant over kT/h, about 10¹³ s⁻¹, where this theory fails and no spread is given. A reaction's rate is how fast an unreacted site is converted for good, if that were its only reaction. A product can fall back until its by-product leaves, or until a further step uses it up, which is assumed to take a second. Only the time that a site spends unreacted is counted, so a rate can exceed that step's. The rate includes the wait for a molecule, so it can't exceed the collisions, and methods that all reach that limit may still differ on the barrier. Tunnelling, other conformers and a weakly bound molecule's free gliding are left out, so the spread isn't the whole error. These are single steps on an ideal face, and not rates of growth."}, "known_errors": ["A second check judged r²SCAN+rVV10's mean errors by pass marks that we fixed beforehand. Its measurements are mostly of small molecules, and its desorptions mostly of weakly bound ones, near 200 K. The 55 free-energy barriers to desorption from metals were 22% off, mostly too high, which passes, but is no better than guessing one value for all (rev-vdW-DF2 was 30% off, mostly too low, and misses). Without Au and Ag r²SCAN+rVV10's error is 32%, which would miss. The 31 on bare oxides and graphite were 18% off, which passes (rev-vdW-DF2 was 29% off, and misses). The 20 prefactors of desorption were 1.5 decades off, mostly too high, which only just passes, but is no better than guessing one value for all. The 16 free-energy barriers to a first reaction on metals were 26% off, mostly too low, which misses (rev-vdW-DF2 was 26% off, mostly too low, and misses). The 14 free-energy barriers to a layer's decomposition on metals were 51% off, mostly too high, which misses, and is no better than guessing one value for all (rev-vdW-DF2 was 50% off, and misses). The worst was four times too high, in a perfect layer that left its fragments no free site, and 3 more layers gave no value. The 10 chances that a precursor reacts at a collision were 4.2 decades off, too high in 8, which misses, and is no better than guessing one value for all (rev-vdW-DF2 was 4.0 decades off, too high in 8, and misses). About half of those references are our estimates from the dose that saturates a face, whereas the calculation is for its best site. The 12 chances that H₂ or CH₄ reacts at a collision with a metal were 1.6 decades off, too high in 12, which passes (rev-vdW-DF2 was 1.0 decades off, too high in 10, and passes). The 43 full layers' densities were 27% off, which misses. On metals the outcome was right for 42 of 43 molecules that react on heating, and 18 of 27 that leave whole, which misses. Another 5 of its slowest cases hadn't ended. No rate was checked for a precursor of Mo, Ru or Hf, on a native oxide, or for any precursor on a layer.", "The layer is one packing in a small periodic cell, on an ideal slab, and a missing molecule repeats in every cell. A real layer has a range of gaps, and boundaries and dirt, and can spread aside to make room. A co-reactant can also change it, as by hydrolysing a silane's remaining ligands. So these numbers don't say whether a real film grows. No barrier in a layer has been checked against a measurement.", "Forty cases on layers were searched again, from another seed and with twice the effort. In r²SCAN+rVV10, 76 bound states moved by 0.06 eV on average (5% of the binding), and three were lower by 0.2 to 0.9 eV. 126 reactions' tops moved by 0.15 eV (13% of their mean distance from the gas's level): 12 were lower by 0.2 to 1.3 eV, and 14 higher by 0.2 to 1.0. Both searches share their potentials and their rules for sites, and can miss the same path.", "Outside the rates, energies are electronic ones, extrapolated to no smearing, with no zero-point, thermal or entropy terms and no spin–orbit coupling. They hold for this slab and coverage, and the slab's size wasn't varied for this case.", "These are calculated steps on ideal slabs, and no forecast of whether or where a film grows, even where the methods agree. A rule that we built on such steps called 22 of 50 published cases of selective deposition rightly (44%), where always saying “no selectivity” gets 25.", "The SiO₂ slab isn't in its lowest form. The values here count from the slab as it was prepared, unless they say otherwise."], "doubts": ["This is one patch of 1.5 nm² of one glass, whose sites differ from each other and from other patches'. It has strained small rings, and hollows about 5 Å deep."], "on_the_full_layer": {"the_layer_alone": {"room_above_the_roomiest_site_Å": 2.5, "gap_eV": {"r²SCAN+rVV10": 5.31, "HSE06-D3(BJ)": 6.31}, "band_edges_from_the_vacuum_eV": {"r²SCAN+rVV10": {"highest_filled": -6.47, "lowest_empty": -1.16}, "HSE06-D3(BJ)": {"highest_filled": -7.2, "lowest_empty": -0.89}}, "dipole_e_Å": 0.1}, "binding": {"value": {"quantity": "adsorption energy of the whole precursor, which is negative where it binds", "eV": {"r²SCAN+rVV10": -0.6, "HSE06-D3(BJ)": -0.61, "optB88-vdW": -0.78, "rev-vdW-DF2": -0.55, "ωB97M-V": -0.67}, "agreement": "The slab's 5 methods with dispersion agree on the sign, and span 0.23 eV, or 38% of r²SCAN+rVV10's value."}, "held_by": "no bond or hydrogen bond, going by distances", "shortest_distances_Å": {"its H to an inhibitor's O": 2.4}, "height_of_its_Ru_above_the_undisturbed_layer's_highest_heavy_atom_Å": 2.5, "bader_charge_of_the_bound_molecule_e": 0.0}, "reactions": [{"sort": "addition of the face's O–H to its dmbd ligand and its Ru", "equation": "O–H* + Ru(dmbd)(CO)₃ → O–Ru(CO)₃(dmbd·H)*"}, {"sort": "loss of its CO to the gas", "equation": "Ru(dmbd)(CO)₃ → Ru(dmbd)(CO)₂* + CO"}, {"sort": "an attack at a lone pair of the inhibitor's O", "equation": "[C₅H₁₃O₂Si]* + Ru(dmbd)(CO)₃ → [C₅H₁₃O₂Si]Ru(dmbd)(CO)₂* + CO", "outcome": "DFT converged a saddle, which in the learned potential leads from the whole precursor to the products. On the way in between the inhibitors, the potential found no hump that lay above both its own top of the reaction and a level 1.1 eV under the gas.", "values": [{"quantity": "energy of the saddle, from the layer and the gas apart", "eV": {"r²SCAN+rVV10": 1.38, "HSE06-D3(BJ)": 1.46, "optB88-vdW": 1.11, "rev-vdW-DF2": 1.49, "ωB97M-V": 1.15}, "agreement": "The slab's 5 methods with dispersion agree on the sign, and span 0.38 eV, or 28% of r²SCAN+rVV10's value."}, {"quantity": "barrier, from the bound precursor to the saddle", "eV": {"r²SCAN+rVV10": 1.98, "HSE06-D3(BJ)": 2.07, "optB88-vdW": 1.89, "rev-vdW-DF2": 2.04, "ωB97M-V": 1.81}, "agreement": "The slab's 5 methods with dispersion span 0.26 eV, or 13% of r²SCAN+rVV10's value."}, {"quantity": "reaction energy with all the products on the surface, from the layer and the gas apart", "eV": {"r²SCAN+rVV10": 1.34, "HSE06-D3(BJ)": 1.36, "optB88-vdW": 1.09, "rev-vdW-DF2": 1.45, "ωB97M-V": 0.99}, "agreement": "The slab's 5 methods with dispersion agree on the sign, and span 0.46 eV, or 34% of r²SCAN+rVV10's value."}, {"quantity": "reaction energy with its last product in the gas, from the layer and the gas apart", "eV": {"r²SCAN+rVV10": 1.45, "HSE06-D3(BJ)": 1.47, "optB88-vdW": 1.22, "rev-vdW-DF2": 1.54, "ωB97M-V": 1.09}, "agreement": "The slab's 5 methods with dispersion agree on the sign, and span 0.45 eV, or 31% of r²SCAN+rVV10's value."}], "states": [{"state": "the reaction's top", "energy_eV": 1.38, "lengths_Å": {"Ru182–O178": 2.67, "Ru182–C199": 2.86}, "height_of_its_Ru_above_the_undisturbed_layer's_highest_heavy_atom_Å": 0.9, "bonded_neighbours_Å": {"O178": "C177 1.44, Si161 1.65", "C199": "O200 1.13"}, "bader_charges_e": {"O178": -1.41, "Ru182": 0.85, "C199": 1.14}, "gap_eV": {"r²SCAN+rVV10": 2.67, "HSE06-D3(BJ)": 3.54}, "dipole_e_Å": -0.33}, {"state": "the products on the surface", "energy_eV": 1.34, "lengths_Å": {"Ru182–O178": 2.45, "Ru182–C199": 5.14}, "height_of_its_Ru_above_the_undisturbed_layer's_highest_heavy_atom_Å": 0.6, "bonded_neighbours_Å": {"O178": "C177 1.44, Si161 1.66", "C199": "O200 1.13"}, "bader_charges_e": {"O178": -1.4, "Ru182": 0.85, "C199": 1.21}, "gap_eV": {"r²SCAN+rVV10": 3.1, "HSE06-D3(BJ)": 3.9}, "dipole_e_Å": -0.47}, {"state": "the surface without what leaves", "energy_eV": 1.45, "lengths_Å": {"Ru182–O178": 2.45}, "height_of_its_Ru_above_the_undisturbed_layer's_highest_heavy_atom_Å": 0.7, "bonded_neighbours_Å": {"O178": "C177 1.44, Si161 1.66"}, "bader_charges_e": {"O178": -1.4, "Ru182": 0.85}, "gap_eV": {"r²SCAN+rVV10": 3.11, "HSE06-D3(BJ)": 3.91}, "dipole_e_Å": -0.44}]}], "rates": {"celsius": [150, 250, 350], "gas_pressure_Pa": 10, "log10_collisions_with_a_site_per_second": [4.2, 4.1, 4.1], "the_whole_molecule": {"vibrations": "estimated", "entropy_of_adsorption_J_per_mol_K_at_250_C_and_1_bar": -201, "desorption": {"log10_rate_constant_per_second": {"r²SCAN+rVV10": [12.6, "at once", "at once"], "rev-vdW-DF2": ["at once", "at once", "at once"], "optB88-vdW": [10.5, 12.0, 13.0], "HSE06-D3(BJ)": [12.5, "at once", "at once"], "ωB97M-V": [11.8, "at once", "at once"]}}, "log10_share_of_sites_taken_if_it_did_not_react": {"r²SCAN+rVV10": [-8.4, -9.6, -10.4], "rev-vdW-DF2": [-9.0, -10.1, -10.8], "optB88-vdW": [-6.3, -7.9, -8.9], "HSE06-D3(BJ)": [-8.3, -9.5, -10.3], "ωB97M-V": [-7.6, -9.0, -9.8], "spread": [2.7, 2.2, 1.9]}}, "reactions": [{"equation": "O–H* + Ru(dmbd)(CO)₃ → O–Ru(CO)₃(dmbd·H)*"}, {"equation": "Ru(dmbd)(CO)₃ → Ru(dmbd)(CO)₂* + CO"}, {"equation": "[C₅H₁₃O₂Si]* + Ru(dmbd)(CO)₃ → [C₅H₁₃O₂Si]Ru(dmbd)(CO)₂* + CO, where the inhibitor's group is in square brackets", "vibrations": "estimated", "over_its_transition_state_from_the_bound_molecule": {"log10_prefactor_per_second_at_250_C": 12.8, "arrhenius_activation_energy_eV_at_250_C": {"r²SCAN+rVV10": 1.95, "rev-vdW-DF2": 2.02, "optB88-vdW": 1.86, "HSE06-D3(BJ)": 2.05, "ωB97M-V": 1.79}, "log10_rate_constant_per_second": {"r²SCAN+rVV10": [-10.4, -6.0, -2.9], "rev-vdW-DF2": [-11.2, -6.6, -3.5], "optB88-vdW": [-9.3, -5.1, -2.2], "HSE06-D3(BJ)": [-11.5, -6.9, -3.7], "ωB97M-V": [-8.4, -4.4, -1.6], "spread": [3.1, 2.5, 2.1]}}, "log10_reverse_rate_constant_per_second": {"r²SCAN+rVV10": [10.1, 10.3, 10.4], "rev-vdW-DF2": [10.0, 10.2, 10.3], "optB88-vdW": [10.3, 10.5, 10.6], "HSE06-D3(BJ)": [9.4, 9.7, 9.9], "ωB97M-V": [8.7, 9.1, 9.4], "spread": [1.6, 1.4, 1.2]}, "desorption_of_its_by_product": {"log10_rate_constant_per_second": {"r²SCAN+rVV10": ["at once", "at once", "at once"], "rev-vdW-DF2": ["at once", "at once", "at once"], "optB88-vdW": [12.8, 13.0, "at once"], "HSE06-D3(BJ)": ["at once", "at once", "at once"], "ωB97M-V": ["at once", "at once", "at once"]}}, "log10_chance_that_a_colliding_molecule_reacts_before_it_leaves": {"r²SCAN+rVV10": [-23.0, -19.7, -17.4], "rev-vdW-DF2": [-24.4, -20.8, -18.3], "optB88-vdW": [-19.8, -17.1, -15.2], "HSE06-D3(BJ)": [-24.0, -20.5, -18.1], "ωB97M-V": [-20.3, -17.5, -15.5], "spread": [4.6, 3.7, 3.1]}, "log10_rate_per_site_per_second_if_it_were_the_only_reaction": {"r²SCAN+rVV10": [-18.8, -15.6, -13.3], "rev-vdW-DF2": [-20.2, -16.7, -14.2], "optB88-vdW": [-15.6, -12.9, -11.1], "HSE06-D3(BJ)": [-19.8, -16.4, -14.0], "ωB97M-V": [-16.1, -13.3, -11.4], "spread": [4.6, 3.8, 3.1]}}]}}, "run_times": ["annealing of the layer with the learned potential PET-MAD and D3(BJ), 2 runs (161 to 181 atoms): 995 to 1,397 s each on 16 vCPUs (AMD EPYC, Intel Xeon).", "search for the precursor's poses on the layer with the learned potential PET-MAD and D3(BJ), 2 runs (184 to 204 atoms): 670 to 1,034 s each on 16 vCPUs (AMD EPYC, Intel Xeon).", "search for the precursor's reaction in the layer with the learned potential PET-MAD and D3(BJ), 6 runs (184 to 204 atoms): 2,243 to 3,654 s each on 16 vCPUs (AMD EPYC, Intel Xeon).", "r²SCAN+rVV10 relaxation of a molecule in the DFT code, with the learned potential PET-MAD choosing the steps (23 atoms): 43 s on 16 vCPUs (AMD EPYC).", "r²SCAN+rVV10 single point of a molecule in the DFT code, with a search for lower electronic states (23 atoms): 45 s on 16 vCPUs (AMD EPYC).", "r²SCAN+rVV10 relaxation, with the learned potential PET-MAD choosing the steps, 26 runs (161 to 204 atoms): 30 to 316 s each on 16 vCPUs (AMD EPYC, Intel Xeon).", "anneals by molecular dynamics, and relaxations with a learned potential, and not DFT, 7 runs (184 to 204 atoms): 137 to 229 s each on one shared H100.", "r²SCAN+rVV10 single point, with a search for lower electronic states, 17 runs (161 to 204 atoms): 68 to 540 s each on 16 vCPUs (AMD EPYC, Intel Xeon).", "r²SCAN+rVV10 held relaxation, with the learned potential PET-MAD choosing the steps, 4 runs (184 to 204 atoms): 114 to 241 s each on 16 vCPUs (Intel Xeon).", "r²SCAN+rVV10 search for a saddle in the DFT code, with the learned potential PET-MAD choosing the steps, 6 runs (184 to 204 atoms): 129 to 969 s each on 16 vCPUs (AMD EPYC, Intel Xeon).", "r²SCAN+rVV10 relaxation of a molecule in the DFT code, with the learned potential PET-MAD choosing the steps (2 atoms): 14 s on 8 vCPUs (AMD EPYC).", "r²SCAN+rVV10 single point of a molecule in the DFT code, with a search for lower electronic states (2 atoms): 18 s on 8 vCPUs (AMD EPYC).", "rev-vdW-DF2 single point, with a search for lower electronic states, 2 runs (161 to 181 atoms): 65 to 164 s each on 16 vCPUs (AMD EPYC, Intel Xeon).", "optB88-vdW single point, with a search for lower electronic states, 2 runs (161 to 181 atoms): 63 to 74 s each on 16 vCPUs (AMD EPYC).", "HSE06-D3(BJ) single point, with a search for lower electronic states (181 atoms): 14 s on one H200.", "ωB97M-V single point, with a search for lower electronic states (181 atoms): 31 s on one H100.", "rev-vdW-DF2 single point of a molecule in the DFT code, with a search for lower electronic states (23 atoms): 19 s on 16 vCPUs (AMD EPYC).", "optB88-vdW single point of a molecule in the DFT code, with a search for lower electronic states (23 atoms): 19 s on 16 vCPUs (AMD EPYC).", "HSE06-D3(BJ) single point of a molecule in the DFT code, with a search for lower electronic states (23 atoms): 10 s on one H200.", "ωB97M-V single point of a molecule in the DFT code, with a search for lower electronic states (23 atoms): 23 s on one H200.", "rev-vdW-DF2 single point of a molecule in the DFT code, with a search for lower electronic states (2 atoms): 12 s on 8 vCPUs (AMD EPYC).", "optB88-vdW single point of a molecule in the DFT code, with a search for lower electronic states (2 atoms): 10 s on 8 vCPUs (AMD EPYC).", "HSE06-D3(BJ) single point of a molecule in the DFT code, with a search for lower electronic states (2 atoms): 11 s on 8 vCPUs (AMD EPYC).", "ωB97M-V single point of a molecule in the DFT code, with a search for lower electronic states (2 atoms): 28 s on 8 vCPUs (AMD EPYC).", "rev-vdW-DF2 single points on 6 structures in the DFT code, with a search for lower electronic states (204 atoms): 381 s on 16 vCPUs (AMD EPYC).", "optB88-vdW single points on 6 structures in the DFT code, with a search for lower electronic states (204 atoms): 342 s on 16 vCPUs (AMD EPYC).", "HSE06-D3(BJ) single points on 6 structures in the DFT code, with a search for lower electronic states (204 atoms): 1,631 s on 16 vCPUs (AMD EPYC).", "a run of the DFT code that needed more memory, 2 runs (184 to 204 atoms): 3,935 to 6,833 s each on 16 vCPUs (Intel Xeon).", "ωB97M-V single points on 6 structures in the DFT code, with a search for lower electronic states (204 atoms): 12,110 s on 32 vCPUs (Intel Xeon).", "HSE06-D3(BJ) single point, with a search for lower electronic states (161 atoms): 500 s on 16 vCPUs (Intel Xeon).", "ωB97M-V single point, with a search for lower electronic states (161 atoms): 577 s on 16 vCPUs (AMD EPYC).", "rev-vdW-DF2 single points on 8 structures in the DFT code, with a search for lower electronic states (184 atoms): 1,413 s on 16 vCPUs (Intel Xeon).", "optB88-vdW single points on 8 structures in the DFT code, with a search for lower electronic states (184 atoms): 794 s on 16 vCPUs (Intel Xeon).", "HSE06-D3(BJ) single points on 8 structures in the DFT code, with a search for lower electronic states (184 atoms): 4,492 s on 16 vCPUs (Intel Xeon).", "ωB97M-V single points on 8 structures in the DFT code, with a search for lower electronic states (184 atoms): 8,342 s on 32 vCPUs (Intel Xeon)."]}